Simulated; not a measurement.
{"formula": "KLi3Fe(C2O4)3", "space_group": "C2/c", "property": "orbital make-up of the electronic states", "method": {"name": "r²SCAN+U (U = 2.5 eV on Fe), with Löwdin's projections of the states", "program": "our DFT code", "known_error": "In our tests on eleven compounds of Cr to Ni, VASP's U, which acts on other orbitals than our DFT code's, gave the d states 1 to 9 points more of the valence edge, in one made the lowest empty state another band's, and moved the d states' centre up by up to 0.4 eV and the anion's p down by up to 0.6 in the five where those were compared, while another choice of orbitals often changes a share by 10 to 60% of itself."}, "notes": ["Our DFT code projects the states on free atoms' orbitals, made orthogonal by Löwdin's method, and our own script averages over energy, so counts and shares are approximate.", "A shell's centre is the mean energy of the middle 80% of its filled states, over all its element's atoms, and its marks are the means around their 10% and 90% points. Its count includes its share of the bonds, so a formally empty shell has one too.", "What a shell has below the lowest energy that is counted, as in the 2s bands of N, O and F, is left out, so its count can be short.", "Energies are from the valence-band top, and states are counted down to −12 eV, or −17 for K 3p. A shell may have gaps between its marks, so its centre is a mean and needn't be a level. Weight in a distant band can pull a mark far out, and the centre too.", "The U lowers the filled states of the shell that it acts on and raises the empty ones, so these figures depend on its size.", "The shares of the highest filled and the lowest empty state are means over any states that are degenerate with them. Those within 0.3 eV can differ, since a flatter band nearby can outweigh that state.", "The rest of the states lies in shells that aren't named, such as most elements' outer s, or in no orbital, as between the atoms. Most metals' empty p shells aren't projected on, so their neighbours' counts and shares take in part of that weight.", "The remaining notes are on the crystal's structure and ground state.", "The crystal's structure is within 0.1 Å of space group R-3c.", "In our tests on oxides, the gap in r²SCAN with a U missed measured ones by 0.5 eV on average, and was about as often too wide as too narrow.", "r²SCAN+U can choose the wrong magnetic order, or give one to a crystal that really has none.", "With a U, an order of the d orbitals can distort a crystal far more than it really does."], "caution": "The crystal's structure or ground state is in some doubt; see the notes after the results.", "values": {"filled_shells": {"K 3p": {"electrons_per_atom": 6.0, "centre_eV": -13.37, "lower_mark_eV": -13.4, "upper_mark_eV": -13.3}, "Fe 3d": {"electrons_per_atom": 6.2, "centre_eV": -3.16, "lower_mark_eV": -5.9, "upper_mark_eV": -0.2}, "C 2p": {"electrons_per_atom": 1.4, "centre_eV": -6.89, "lower_mark_eV": -8.5, "upper_mark_eV": -3.9}, "O 2p": {"electrons_per_atom": 4.7, "centre_eV": -4.87, "lower_mark_eV": -8.4, "upper_mark_eV": -2.4}}, "shares_within_0.3_eV_of_the_valence_band_top_percent": {"Fe 3d": 92, "O 2p": 6, "C 2p": 1, "the rest": 1}, "shares_within_0.3_eV_of_the_conduction_band_bottom_percent": {"O 2p": 48, "C 2p": 45, "Fe 3d": 2, "the rest": 5}, "shares_of_the_highest_filled_state_percent": {"Fe 3d": 92, "O 2p": 6, "C 2p": 1, "the rest": 1}, "shares_of_the_lowest_empty_state_percent": {"O 2p": 47, "C 2p": 43, "Fe 3d": 2, "the rest": 7}, "other_spins_edge_below_the_valence_band_top_eV": 1.1, "other_spins_edge_above_the_conduction_band_bottom_eV": 0.02, "top_and_bottom_have_opposite_spins": false}, "structure": {"cell": {"a": 11.989, "b": 11.358, "c": 8.3, "beta": 94.59}, "sites": [["K", "4c", 0.25, 0.25, 0], ["Li", "4e", 0, 0.7216, 0.25], ["Li", "8f", 0.2342, 0.0144, 0.719], ["Fe", "4e", 0, 0.2506, 0.25], ["C", "8f", 0.0645, 0.4951, 0.2568], ["C", "8f", 0.0918, 0.1628, 0.5577], ["C", "8f", 0.1501, 0.0927, 0.4292], ["O", "8f", 0.0129, 0.2307, 0.5074], ["O", "8f", 0.1118, 0.3958, 0.2484], ["O", "8f", 0.1142, 0.4091, 0.7749], ["O", "8f", 0.1253, 0.1486, 0.7024], ["O", "8f", 0.1295, 0.1234, 0.283], ["O", "8f", 0.2137, 0.0107, 0.4755]], "relaxed_in": "r²SCAN+U (U = 2.5 eV on Fe)", "starting_structure": "a calculated one from the Materials Cloud three-dimensional crystals database, as copied in the data set Massive Atomic Diversity"}, "ground_state": {"method": "r²SCAN+U", "program": "our DFT code", "energy_above_hull_meV_per_atom": 61, "magnetic_order": "ferromagnetic", "kind_of_order_is_decided_in_this_method": false}, "notes_on_the_results": {"notes": ["The highest energy at which K 3p holds most of the states is −13.31 eV, and the next band begins 0.85 eV above that.", "The remaining notes are on the crystal's structure and ground state.", "The crystal's relaxation began in space group R-3c with 46 atoms in the primitive cell, and didn't keep that symmetry.", "The magnetic order is undecided, since the lowest states are too close to rank with confidence. The spins lie 7.0 Å or more apart and hardly couple, so they would be paramagnetic at all but the lowest temperatures.", "The electrons with a U may settle in several states, and this is the lowest that a search found in this cell."]}, "run_times": {"this_property": ["Our DFT code, r²SCAN+U single point with density of states (46 atoms, 3×3×3 k-mesh, 7×7×7 k-mesh for the density of states, spin-polarised): 3.9 min on 16 vCPUs (AMD EPYC)."]}}